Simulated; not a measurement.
{"material": "amorphous Al₀.₈Pr₀.₂O₁.₅ on Si", "family": "amorphous insulators on silicon, germanium and other cubic channels", "design": {"channel": "Si", "host": "Al", "guest": "Pr", "share": 0.2, "nitrogen": 0}, "what": "one cell of amorphous Al₀.₈Pr₀.₂O₁.₅", "formula": "Al37Pr9O69", "method": "Quenched from the melt with the learned potential PET-MAD, which also gave the vibrations, and relaxed with its cell in r²SCAN (our DFT code). The gap with vibrations is from one snapshot, so its difference from the gap at rest is noisy. A gap is at Γ. It passes over one filled level for every 20 anions, and up to as many empty ones that are spread over fewer than ten atoms. Our DFT code is version 0.2.0, and VASP is version 6.6.1, in our patched build r10. PET-MAD gives forces in two ways, as the gradient of its energy and by a quicker direct prediction, which needn't agree with it. This cell was quenched with the gradient, and the glasses in the method's own check against measurements with the direct forces. The optical permittivity is from r²SCAN in VASP.", "check_against_measurements": {"summary": "This method failed its check, against internal photoemission from one group on 12 channels and photoemission from seven groups on silicon. Between channels, a change in the insulator's conduction edge over the channel's valence edge was 0.68 eV off (root mean square), where 0.5 was allowed and predicting no change gives 0.70. A change of insulator was 0.69 eV off for electrons, against 0.64, and 0.87 for holes, against 0.92. Without silica, both were about twice as far off as predicting no change. Against internal photoemission, the conduction edges of insulators other than silica lay 0.5 eV too low on silicon, on average, and 0.5 eV too high on germanium. Barriers for holes were 0.7 eV too high on average, and Al₂O₃'s and HfO₂'s on silicon 0.9 to 2.3 eV too high. Nine of the alloy channels weren't compared, SiGe among them. The channel's gap, which the barrier for electrons subtracts, is unchecked, as are the density, the permittivity and the bonds.", "properties": {}}, "known_limit": "Where our DFT code holds a lanthanide's 4f shell in the core, it uses pslibrary's PAW files with an added f projector. That projector was set by agreement with VASP, so a repeat in VASP isn't wholly independent.", "caveats": ["The learned potential treated Pr as La. DFT has Pr with its 4f shell in the core, so the edges leave out any 4f levels.", "By our own rule, a cell is partly crystallised if its cations' strongest Bragg peak is over half a perfect crystal's. Glassy ones have 0.15 to 0.4 of it, and some lie between.", "The hybrid's gaps of these glasses can miss those of real films by about 2 eV either way. Silica's is 9.9 eV against a measured 8.9 (Afanas'ev and Stesmans, 2000)."], "quench_ps": 13.8, "partly_crystallised": false, "density_g_cm3": 3.624, "optical_permittivity_zz": 2.858, "gap_ev": {"r2scan": 4.286, "hse06": 5.34, "dielectric_dependent_pbe0": 7.052, "dielectric_dependent_pbe0_with_vibrations": 7.059}, "cations": {"Al": {"anions_around": 4.216, "median_bond_angstrom": 1.78}, "Pr": {"anions_around": 7.222, "median_bond_angstrom": 2.511}}, "largest_force_left_ev_angstrom": 0.039, "structure_from_learned_potential": {"lattice_angstrom": [[11.582, 0.0, 0.0], [0.0, 11.582, 0.0], [0.0, 0.0, 11.582]], "sites_fractional": [["O", 0.5998, 0.8582, 0.5118], ["O", 0.589, 0.5108, 0.0274], ["O", 0.0869, 0.5607, 0.8925], ["O", 0.7628, 0.3443, 0.0977], ["Al", 0.0349, 0.5671, 0.1317], ["O", 0.9034, 0.5486, 0.7296], ["O", 0.7435, 0.4969, 0.2752], ["Al", 0.7236, 0.6507, 0.2962], ["Al", 0.7719, 0.4967, 0.7985], ["Al", 0.4148, 0.0774, 0.4753], ["O", 0.779, 0.3798, 0.888], ["Al", 0.5598, 0.5312, 0.6441], ["Al", 0.1581, 0.9817, 0.4343], ["O", 0.793, 0.8698, 0.109], ["Al", 0.7621, 0.8896, 0.7444], ["O", 0.0076, 0.3185, 0.4788], ["Al", 0.9519, 0.1844, 0.4249], ["Al", 0.8336, 0.6514, 0.6111], ["Al", 0.3805, 0.3257, 0.5427], ["Al", 0.3446, 0.6066, 0.4665], ["O", 0.8653, 0.1537, 0.7721], ["O", 0.4655, 0.0335, 0.6147], ["O", 0.1765, 0.2238, 0.1191], ["O", 0.2244, 0.6702, 0.5537], ["Al", 0.5809, 0.9463, 0.6322], ["Al", 0.2333, 0.5864, 0.9419], ["O", 0.3463, 0.4848, 0.9625], ["O", 0.9436, 0.9218, 0.27], ["O", 0.7265, 0.9626, 0.3496], ["O", 0.6077, 0.2126, 0.7373], ["O", 0.1042, 0.1331, 0.8863], ["Al", 0.0649, 0.0026, 0.2388], ["O", 0.0895, 0.2071, 0.6726], ["Pr", 0.4408, 0.9378, 0.9256], ["Pr", 0.1682, 0.3233, 0.2952], ["O", 0.86, 0.7156, 0.3007], ["Al", 0.2314, 0.7659, 0.7988], ["Al", 0.4645, 0.0161, 0.1967], ["O", 0.8143, 0.8708, 0.8821], ["O", 0.9959, 0.3488, 0.858], ["O", 0.3651, 0.9357, 0.112], ["O", 0.3083, 0.6161, 0.3225], ["O", 0.2328, 0.3036, 0.4836], ["O", 0.5024, 0.328, 0.8945], ["Al", 0.6469, 0.3131, 0.6288], ["Pr", 0.2521, 0.0779, 0.7137], ["O", 0.7522, 0.6303, 0.4738], ["O", 0.6949, 0.4511, 0.6792], ["O", 0.4419, 0.22, 0.4534], ["O", 0.66, 0.6621, 0.6543], ["Pr", 0.3573, 0.27, 0.0475], ["Al", 0.8969, 0.3693, 0.985], ["Al", 0.4893, 0.4771, 0.9146], ["Pr", 0.949, 0.7191, 0.8863], ["O", 0.7499, 0.6337, 0.8624], ["Pr", 0.8966, 0.4744, 0.3988], ["O", 0.7589, 0.1129, 0.1363], ["O", 0.1915, 0.5753, 0.1036], ["O", 0.8465, 0.7951, 0.6642], ["O", 0.42, 0.6565, 0.1252], ["Al", 0.6142, 0.7051, 0.5021], ["Al", 0.8384, 0.2332, 0.1691], ["O", 0.8921, 0.2535, 0.3048], ["Al", 0.1206, 0.3185, 0.5797], ["O", 0.697, 0.6514, 0.1418], ["O", 0.3978, 0.1226, 0.8633], ["O", 0.4871, 0.6253, 0.5284], ["O", 0.0925, 0.764, 0.7339], ["O", 0.123, 0.4509, 0.6659], ["O", 0.3505, 0.2634, 0.6843], ["O", 0.0779, 0.8801, 0.5125], ["O", 0.7249, 0.0042, 0.652], ["O", 0.4633, 0.9898, 0.3536], ["Al", 0.0893, 0.744, 0.5796], ["Al", 0.5617, 0.6575, 0.0744], ["Al", 0.2397, 0.5496, 0.6527], ["Al", 0.5889, 0.8915, 0.3526], ["O", 0.0375, 0.4876, 0.2617], ["O", 0.2771, 0.6177, 0.7804], ["Al", 0.0049, 0.2049, 0.7978], ["Al", 0.6199, 0.6976, 0.8081], ["O", 0.6076, 0.8508, 0.7553], ["Al", 0.328, 0.5469, 0.1866], ["O", 0.1817, 0.9219, 0.2965], ["Al", 0.8115, 0.1321, 0.6307], ["O", 0.9048, 0.0788, 0.5208], ["O", 0.971, 0.6573, 0.5343], ["O", 0.6317, 0.0016, 0.9501], ["Al", 0.9053, 0.8005, 0.1869], ["Pr", 0.2409, 0.7934, 0.153], ["O", 0.5875, 0.7628, 0.9605], ["Al", 0.0301, 0.4743, 0.7833], ["O", 0.9464, 0.2369, 0.0535], ["O", 0.5204, 0.3909, 0.5892], ["Pr", 0.8712, 0.8803, 0.4599], ["O", 0.068, 0.0111, 0.093], ["O", 0.9096, 0.508, 0.0544], ["O", 0.0065, 0.7203, 0.1059], ["O", 0.5886, 0.9258, 0.1889], ["Al", 0.7332, 0.982, 0.1996], ["O", 0.3096, 0.8906, 0.7769], ["O", 0.7599, 0.2519, 0.5563], ["O", 0.3316, 0.3984, 0.2064], ["Al", 0.7306, 0.4945, 0.1183], ["Al", 0.7029, 0.8741, 0.9864], ["Al", 0.0767, 0.1475, 0.0335], ["O", 0.0725, 0.1023, 0.3605], ["O", 0.6044, 0.7344, 0.3447], ["O", 0.4798, 0.146, 0.1248], ["Pr", 0.6816, 0.1951, 0.939], ["O", 0.2307, 0.7456, 0.9511], ["O", 0.3281, 0.4804, 0.5536], ["O", 0.2683, 0.0429, 0.5083], ["O", 0.523, 0.5708, 0.796], ["Al", 0.4631, 0.2326, 0.7786]]}, "structure_after_r2scan": {"lattice_angstrom": [[11.86, 0.038, -0.269], [0.038, 11.17, 0.033], [-0.269, 0.033, 11.665]], "sites_fractional": [["O", 0.5888, 0.8683, 0.5122], ["O", 0.5687, 0.5085, 0.0418], ["O", 0.0921, 0.5499, 0.8783], ["O", 0.749, 0.3466, 0.1143], ["Al", 0.0471, 0.5638, 0.1291], ["O", 0.8986, 0.5479, 0.7344], ["O", 0.7305, 0.4901, 0.3012], ["Al", 0.7157, 0.6507, 0.3118], ["Al", 0.7729, 0.4959, 0.8116], ["Al", 0.4175, 0.0793, 0.4703], ["O", 0.7853, 0.3699, 0.8968], ["Al", 0.557, 0.5339, 0.6532], ["Al", 0.162, 0.9735, 0.4327], ["O", 0.7846, 0.8622, 0.1085], ["Al", 0.8265, 0.9405, 0.745], ["O", 0.0011, 0.3194, 0.4837], ["Al", 0.9607, 0.1848, 0.4121], ["Al", 0.831, 0.6603, 0.6217], ["Al", 0.3778, 0.3286, 0.5436], ["Al", 0.3446, 0.6148, 0.4729], ["O", 0.8999, 0.085, 0.7357], ["O", 0.47, 0.045, 0.6134], ["O", 0.173, 0.2224, 0.1134], ["O", 0.2201, 0.6738, 0.5545], ["Al", 0.5817, 0.9475, 0.6419], ["Al", 0.2269, 0.5868, 0.9399], ["O", 0.3395, 0.4854, 0.9629], ["O", 0.9393, 0.9156, 0.2668], ["O", 0.7248, 0.9477, 0.347], ["O", 0.6058, 0.2119, 0.7586], ["O", 0.1058, 0.1159, 0.8881], ["Al", 0.0606, 0.9917, 0.2413], ["O", 0.1005, 0.1901, 0.6628], ["Pr", 0.4507, 0.9318, 0.9197], ["Pr", 0.1722, 0.3255, 0.2903], ["O", 0.8582, 0.7012, 0.2984], ["Al", 0.2275, 0.7677, 0.7961], ["Al", 0.4689, 0.0305, 0.1891], ["O", 0.8245, 0.8829, 0.8828], ["O", 0.9909, 0.3266, 0.8301], ["O", 0.3645, 0.9589, 0.1013], ["O", 0.3157, 0.6217, 0.3273], ["O", 0.2278, 0.3049, 0.4819], ["O", 0.4885, 0.333, 0.8981], ["Al", 0.6442, 0.3104, 0.6495], ["Pr", 0.2688, 0.0718, 0.6998], ["O", 0.7543, 0.655, 0.4798], ["O", 0.6872, 0.4534, 0.6974], ["O", 0.429, 0.2286, 0.4439], ["O", 0.6654, 0.6695, 0.659], ["Pr", 0.3445, 0.2761, 0.0414], ["Al", 0.9184, 0.3554, 0.9647], ["Al", 0.4781, 0.4865, 0.9164], ["Pr", 0.9547, 0.7133, 0.8849], ["O", 0.7549, 0.6401, 0.8686], ["Pr", 0.9102, 0.4909, 0.3934], ["O", 0.7598, 0.1126, 0.1469], ["O", 0.1954, 0.586, 0.1028], ["O", 0.8615, 0.8091, 0.6698], ["O", 0.4147, 0.6715, 0.1233], ["Al", 0.6104, 0.7126, 0.5092], ["Al", 0.8448, 0.2353, 0.1633], ["O", 0.9176, 0.2638, 0.2893], ["Al", 0.1213, 0.3133, 0.5755], ["O", 0.6819, 0.6443, 0.1595], ["O", 0.3976, 0.121, 0.8614], ["O", 0.4866, 0.6305, 0.5377], ["O", 0.0907, 0.7665, 0.7319], ["O", 0.1226, 0.4485, 0.6603], ["O", 0.3502, 0.2655, 0.683], ["O", 0.0746, 0.8832, 0.5119], ["O", 0.7227, 0.0046, 0.6483], ["O", 0.465, 0.0013, 0.3451], ["Al", 0.0865, 0.744, 0.5815], ["Al", 0.5553, 0.668, 0.0813], ["Al", 0.2394, 0.5484, 0.6537], ["Al", 0.5835, 0.8941, 0.3532], ["O", 0.0513, 0.4965, 0.2662], ["O", 0.2771, 0.6174, 0.7819], ["Al", 0.0175, 0.1755, 0.7812], ["Al", 0.6234, 0.7078, 0.8089], ["O", 0.5774, 0.8545, 0.7642], ["Al", 0.329, 0.5578, 0.1905], ["O", 0.1751, 0.9052, 0.2996], ["Al", 0.8113, 0.1237, 0.6049], ["O", 0.8917, 0.0791, 0.4912], ["O", 0.9661, 0.6564, 0.5386], ["O", 0.6339, 0.0088, 0.9557], ["Al", 0.8985, 0.7901, 0.1838], ["Pr", 0.2393, 0.8144, 0.1371], ["O", 0.5948, 0.7644, 0.9656], ["Al", 0.0285, 0.4656, 0.7711], ["O", 0.9426, 0.2213, 0.0454], ["O", 0.5178, 0.3872, 0.6006], ["Pr", 0.8744, 0.8652, 0.4522], ["O", 0.0789, 0.9951, 0.0975], ["O", 0.9565, 0.4842, 0.0367], ["O", 0.9968, 0.7157, 0.1008], ["O", 0.5823, 0.9274, 0.1881], ["Al", 0.7259, 0.9749, 0.1991], ["O", 0.3133, 0.8866, 0.7752], ["O", 0.7544, 0.2591, 0.5744], ["O", 0.3282, 0.402, 0.202], ["Al", 0.6892, 0.4818, 0.1504], ["Al", 0.711, 0.8783, 0.9748], ["Al", 0.0769, 0.1351, 0.0317], ["O", 0.0783, 0.0986, 0.3583], ["O", 0.5943, 0.7318, 0.3504], ["O", 0.4934, 0.1665, 0.1174], ["Pr", 0.6471, 0.2107, 0.9783], ["O", 0.2125, 0.7502, 0.9446], ["O", 0.3283, 0.484, 0.5577], ["O", 0.2784, 0.0302, 0.5004], ["O", 0.5233, 0.5794, 0.8016], ["Al", 0.4624, 0.2339, 0.7804]]}, "run_times": ["r²SCAN and HSE06 on the channel's crystal in our DFT code (8 atoms): 26 s on 16 vCPUs (Intel Xeon).", "melt and quench of the insulator on the channel with PET-MAD, 10 runs (229 atoms): 848 to 2,642 s each on 16 vCPUs (AMD EPYC).", "r²SCAN relaxation of the stack in our DFT code, 10 runs (229 atoms): 116 to 246 s each on 16 vCPUs (AMD EPYC, Intel Xeon).", "melt, quench and vibrations of the glass with PET-MAD, on its energy's gradient, 6 runs (115 atoms): 2,402 to 2,588 s each on 4 vCPUs (Intel Xeon).", "r²SCAN relaxation of the glass in our DFT code, 6 runs (115 atoms): 101 to 586 s each on 16 vCPUs (AMD EPYC, Intel Xeon).", "levels of the glass in our DFT code, once with HSE06 and twice with dielectric-dependent PBE0, 6 runs (115 atoms): 175 to 391 s each on 16 vCPUs (AMD EPYC, Intel Xeon)."]}